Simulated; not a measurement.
{"material": "amorphous Ge₁₆Ag₁₃Te₇₁", "nominal_atomic_percent": {"Ag": 13.0, "Ge": 16.0, "Te": 71.0}, "how_its_cells_were_made": "The learned potential PET-MAD-S 1.6 cooled 6 melts of about 100 atoms (starting temperature 900 to 1000 K) at 6.9 to 7.6 K/ps, under 1 GPa and with its pressure corrected to DFT's, to 45% of their starting temperature, and then to 300 K in a few ps. VASP, in r²SCAN+rVV10 without spin, then relaxed each glass's atoms and volume at 0 K. The melts were cooled under a load, which was chosen to bring six trial glasses near their measured densities. So fast a quench leaves more disorder than a real glass has, and the composition may really crystallise or unmix.", "cell": "Number 5 of 6. One cell's values scatter about the glass's.", "atoms_in_the_cell": {"Ag": 12, "Ge": 16, "Te": 69}, "structure": {"method": "A learned potential's quench, last relaxed in r²SCAN+rVV10 by our DFT code.", "cubic_cell_side_angstrom": 14.518, "positions_angstrom": {"Ag": [[5.91, 13.1, 4.61], [8.81, 5.26, 1.62], [7.44, 14.39, 2.58], [6.93, 8.81, 5.03], [12.66, 4.84, 2.17], [4.85, 2.48, 0.52], [7.03, 1.2, 10.43], [7.75, 13.01, 14.5], [11.93, 5.15, 7.74], [13.65, 9.74, 9.95], [3.66, 13.32, 8.73], [4.36, 9.94, 9.78]], "Ge": [[10.65, 13.88, 6.03], [9.13, 7.41, 13.45], [9.06, 10.3, 11.48], [12.34, 10.64, 13.93], [2.25, 4.63, 12.54], [3.27, 8.13, 2.28], [6.11, 12.34, 12.51], [13.83, 2.7, 3.18], [13.14, 5.02, 12.03], [3.33, 14.31, 11.22], [11.55, 0.89, 12.8], [12.86, 9.12, 5.57], [7.17, 4.34, 10.42], [0.19, 12.64, 4.34], [5.64, 7.2, 13.44], [1.35, 11.28, 12.42]], "Te": [[9.88, 6.82, 4.18], [0.71, 0.58, 11.27], [5.36, 7.02, 3.44], [4.04, 9.4, 0.18], [10.71, 3.21, 1.15], [6.94, 0.4, 6.42], [4.09, 3.72, 6.75], [7.71, 5.13, 12.97], [4.16, 7.21, 10.41], [8.84, 0.33, 12.58], [12.18, 11.9, 8.75], [8.69, 10.43, 3.55], [3.42, 13.67, 2.39], [13.7, 12.74, 12.99], [11.2, 13.37, 1.85], [1.59, 6.24, 1.46], [0.18, 3.48, 13.63], [6.5, 9.77, 11.8], [6.44, 5.3, 6.83], [3.5, 12.62, 13.33], [0.63, 11.25, 2.14], [14.01, 0.53, 1.61], [0.1, 11.05, 6.47], [4.02, 5.12, 14.43], [9.49, 1.8, 8.98], [2.07, 0.06, 4.82], [10.85, 3.51, 12.88], [8.76, 11.77, 6.05], [8.78, 7.42, 6.63], [12.06, 12.34, 4.27], [12.86, 1.73, 5.59], [1.13, 9.0, 13.75], [2.09, 9.42, 4.21], [14.03, 6.95, 3.29], [9.68, 10.83, 14.0], [1.7, 10.87, 9.89], [3.91, 12.1, 6.2], [7.19, 7.55, 1.29], [5.14, 9.71, 7.03], [6.7, 6.79, 9.29], [8.73, 2.71, 5.71], [9.76, 4.5, 9.59], [13.04, 7.77, 7.95], [10.85, 9.66, 7.44], [1.25, 6.83, 11.41], [13.05, 8.65, 12.39], [11.24, 4.53, 5.11], [11.17, 6.95, 0.77], [9.99, 7.93, 10.91], [0.73, 1.66, 7.07], [3.19, 7.72, 6.23], [9.84, 0.78, 3.8], [0.83, 13.79, 8.78], [6.59, 11.76, 2.26], [9.51, 12.27, 9.79], [13.6, 3.73, 9.56], [7.66, 1.52, 0.28], [7.14, 3.95, 3.66], [5.35, 1.76, 3.15], [2.14, 1.08, 0.8], [4.82, 1.79, 12.26], [11.87, 0.89, 10.11], [1.28, 5.43, 8.94], [5.03, 1.5, 8.13], [0.72, 5.4, 5.41], [3.44, 3.53, 10.45], [6.23, 12.96, 9.91], [12.68, 9.47, 1.77], [1.81, 3.4, 3.86]]}}, "density": {"method": "The volume that VASP's r²SCAN+rVV10 gave after the learned potential's quench.", "known_error": "It was about 4% under the measured density in 32 chalcogenide glasses and films.", "g_per_cm3": 6.11}, "thermal_conductivity": {"method": "Calculated by the harmonic theory of Allen and Feldman, in r²SCAN+rVV10 without spin, by our plane-wave PAW DFT code. That relaxed the cell's atoms again at its volume, to 0.003 eV/Å, and found its force constants by perturbation theory, at 420 eV and Γ. They were interpolated to 4×4×4 wavevectors. The long-ranged forces of the Born charges are left out in this cell, where the filled and empty levels at that k-point, which may be a defect's, lie within 0.5 eV, and the levels there are smeared by 0.05 eV. A mode's diffusivity sums its couplings to the others by the heat flux, and we gave that sum's delta function a Gaussian's standard deviation of 0.29 meV, which is four spacings of the lower half of the modes. The modes have Bose–Einstein statistics, and the structure is frozen at every temperature. Anharmonicity, the long free paths of sound waves, any electrons' heat and a film's interfaces are left out.", "known_error": "It usually reads low, and it failed its check on changes. For about 35 chalcogenide glasses and films at room temperature, it gave a median of about 0.75 of the measured value, and 0.6 to 1.15 for eight in ten. Most bulk selenides read about 0.7, as did Ge₂Sb₂Te₅, the best-measured film, while one laboratory's films and two Te-rich glasses mostly read high. It followed the changes among bulk Ge–Ga–Se glasses, but among like tellurides it did worse than assuming none. Other temperatures are unchecked, and many such glasses soften or crystallise below 600 K.", "at_300_k_w_per_m_k": 0.154, "along_x_y_and_z_at_300_k_w_per_m_k": [0.183, 0.142, 0.139], "by_temperature_w_per_m_k": {"100 K": 0.146, "150 K": 0.151, "200 K": 0.153, "250 K": 0.154, "300 K": 0.154, "400 K": 0.155, "500 K": 0.155, "600 K": 0.155}}, "run_times": ["r²SCAN+rVV10 relaxation, perturbation theory and Allen–Feldman sums in our DFT code (97 atoms): 3,860 s on 16 vCPUs (AMD EPYC)."]}